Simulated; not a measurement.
{"material": "amorphous SiO₂/largely crystalline HfO₂ with an oxide layer of Ce, at 3.6×10¹⁴ cations/cm²", "family": "thinner and thicker dipole layers between amorphous silica and largely crystalline hafnia", "design": {"dopant": "Ce", "codopant": null, "share": 50, "cations": 4}, "added_cations_1e14_per_cm2": {"Ce": 3.63}, "method": "Learned potentials made this structure. NEP89 quenched the two films, and PET-MAD relaxed them, and then, with every mass set to 25 u, melted the middle of the stack at 5000 K, held it at 3200 K for 4.5 ps, cooled it to 1400 K in 9 ps and then to 100 K, and relaxed it. r²SCAN at 500 eV (PAW, Γ point, dipole correction) then relaxed it for up to 12 steps, towards 0.12 eV/Å. Atoms tagged 0 stayed where the potentials put them, and those tagged 2 moved as one body. The undoped stacks' and crystalline oxides' values were calculated beforehand in the DFT code, with the same PAW files. A threshold shift is the vacuum step of a blank, which is the same stack with a layer of HfO₂, less this stack's. The blank's layer has as many cations as this one. What HSE06 adds to the blank is taken from a blank with eight. No cell was tested for whether bonds still join the silica to the hafnia.", "check_against_measurements": "At this dose the method failed its check. With La, Al and Y, mean shifts from the blank were 0.165 V off, where predicting no shift gives 0.166, though the three came out in the measured order. From the stack with no layer, which wasn't the check's zero, they were 0.05 V off. The measured values were interpolated or scaled from other doses, and the other elements and quantities are unchecked at this one. No measured shift was compared for Ce.", "limits": "There is no silicon channel, gate metal or fixed charge, and the layer was put at the interface by hand. The potentials have no explicit long-range electrostatics. PET-MAD's energies favour large dipoles more than r²SCAN's do, so it probably exaggerates differences between layers. The slab's free faces can set its gap. The melt's height is fixed by an assumed volume for each oxide, which the added thickness mostly repeats.", "note": "This is one small glass. Its step scatters from glass to glass by 0.6 to 1.2 V, depending on the layer, so only the mean of many is a prediction. A state's shares are as the DFT code divides it among the atoms, and another division would give other shares.", "zero_of_the_shifts": "The blank only adds HfO₂ to HfO₂, which should shift nothing, yet its vacuum step lies 0.21 ± 0.05 V from that of the stack with no layer, for an unknown cause. So the zero of these shifts is unsure by about that much, and those from the blank were mostly more negative than the measured ones.", "threshold_shift_of_all_cells_V": {"mean": -0.343, "standard_error": 0.061, "cells": 125, "mean_from_the_stack_with_no_layer": -0.133}, "r2SCAN": {"vacuum_step_hafnia_less_silica_eV": -1.581, "slab_gap_eV": 1.34, "highest_filled_state_shares": {"O": 0.94, "Si": 0.0, "Hf": 0.04, "Ce": 0.02}, "lowest_empty_state_shares": {"O": 0.03, "Si": 0.0, "Hf": 0.0, "Ce": 0.96}, "threshold_shift_V": -0.338, "largest_force_left_eV_per_angstrom": 0.112, "dopants": {"Ce": {"effective_coordination_number": 4.88, "oxygen_bond_angstrom": 2.225, "share_of_its_oxygens_on_Si": 0.14, "share_of_its_oxygens_on_Hf": 0.86}}, "Si_O_Si_bridges": 44, "oxygens_on_one_Si": 8, "O_O_bonds": 0}, "structure_from_the_learned_potentials": {"cell_angstrom": [10.5, 10.5, 28.0], "elements": "O O O O O O O O Si O Si O O O Si O Si O O Si O Si O O Si Si Si O O O Si O O O Si O Si O O O Si O O O O O O O O Si Si Si Si O Si O O O O Si O O Si O Si O Si O O O Si Si Hf O O Hf Hf O O O O Hf O O O O O Hf O Hf O O O O Hf O O Hf O Hf O Hf O O O O O O Hf O O O O Hf Hf Hf O Hf O O Hf O O O Hf O Hf O O O Hf Hf O O Hf O Hf O O O Hf O Hf O Ce O O Ce Ce O O O O Ce O O", "tags": "001010101101101100101000000111100101010101101000101000101111001110101011212122221212212111121121211212122211222212112122112122122122112111121211111111111111", "positions_angstrom": [[5.346, 7.885, 5.515], [6.791, 5.822, 5.916], [7.732, 9.886, 10.431], [0.037, 2.566, 6.731], [7.426, 5.265, 10.027], [3.437, 4.273, 8.15], [6.584, 4.73, 13.068], [1.665, 0.792, 5.763], [5.805, 0.314, 13.341], [6.619, 1.789, 9.982], [1.586, 2.216, 6.525], [9.202, 1.411, 10.147], [1.479, 9.269, 10.939], [2.336, 8.826, 7.262], [7.799, 0.766, 9.575], [1.813, 3.57, 9.998], [7.77, 0.373, 6.364], [4.191, 5.452, 5.892], [8.273, 3.342, 14.93], [1.474, 7.513, 7.738], [6.657, 1.264, 14.375], [8.383, 5.905, 6.185], [7.542, 0.557, 7.959], [5.347, 9.317, 7.712], [9.937, 8.491, 5.975], [5.214, 8.133, 8.826], [2.143, 9.734, 5.9], [10.305, 3.262, 11.677], [5.398, 6.2, 11.387], [3.947, 8.542, 9.75], [0.609, 9.719, 12.26], [5.153, 6.782, 7.911], [8.458, 3.424, 8.051], [5.158, 3.624, 11.235], [2.932, 2.97, 8.965], [5.194, 1.126, 12.052], [5.375, 6.476, 6.314], [7.807, 7.441, 11.72], [8.534, 5.994, 7.81], [4.078, 9.708, 16.82], [9.028, 3.075, 6.553], [6.829, 9.635, 12.853], [9.989, 4.849, 9.661], [8.937, 9.77, 6.065], [2.963, 7.37, 11.808], [9.098, 7.178, 5.439], [3.725, 9.862, 5.459], [1.899, 6.135, 6.958], [9.543, 9.221, 12.267], [8.52, 4.809, 8.921], [6.817, 6.619, 10.726], [2.922, 4.879, 6.719], [5.168, 9.394, 6.083], [10.449, 7.977, 7.43], [7.98, 9.068, 11.824], [0.84, 8.941, 5.196], [6.508, 7.807, 9.677], [4.01, 2.293, 17.054], [0.507, 0.836, 12.134], [9.761, 1.771, 11.655], [6.382, 10.398, 5.65], [2.355, 1.893, 7.912], [2.535, 8.126, 10.452], [4.008, 2.033, 9.735], [8.226, 1.82, 14.36], [8.192, 1.866, 5.856], [5.257, 2.109, 10.762], [2.261, 3.598, 5.927], [1.744, 7.264, 9.311], [8.988, 4.465, 5.701], [5.204, 4.842, 12.267], [0.585, 4.346, 10.769], [3.969, 2.358, 22.379], [9.488, 9.079, 16.886], [2.68, 4.111, 22.749], [6.93, 4.869, 14.969], [1.303, 4.11, 21.279], [0.181, 9.36, 20.982], [7.961, 5.853, 20.788], [7.955, 9.355, 20.787], [4.021, 7.735, 18.638], [3.966, 9.358, 22.379], [6.312, 6.862, 15.059], [5.434, 5.859, 20.981], [5.12, 7.608, 22.8], [6.972, 5.378, 17.039], [2.707, 9.358, 20.796], [5.471, 3.975, 17.592], [1.873, 0.95, 15.493], [0.412, 4.384, 17.237], [9.218, 0.861, 15.218], [7.925, 7.607, 22.74], [6.836, 4.164, 19.187], [4.072, 4.026, 19.057], [1.302, 7.611, 21.28], [9.626, 5.979, 16.924], [2.674, 0.608, 22.75], [2.861, 9.427, 18.598], [1.583, 4.002, 18.916], [3.971, 5.858, 22.376], [1.645, 6.07, 17.25], [6.554, 4.11, 21.274], [9.397, 0.443, 18.451], [10.366, 7.611, 22.804], [5.122, 4.109, 22.801], [2.677, 7.611, 22.752], [9.456, 4.273, 18.765], [10.412, 2.426, 17.135], [9.214, 9.358, 22.371], [2.711, 5.862, 20.795], [0.184, 2.361, 20.983], [5.43, 9.36, 20.984], [1.384, 9.187, 13.593], [9.216, 2.359, 22.372], [5.553, 0.583, 17.556], [2.819, 9.614, 15.076], [5.117, 0.61, 22.803], [2.88, 2.287, 18.775], [7.924, 0.611, 22.736], [10.364, 0.609, 22.8], [0.238, 7.623, 17.541], [6.849, 0.473, 19.157], [7.927, 4.112, 22.749], [4.354, 5.673, 17.164], [6.547, 0.61, 21.271], [7.958, 2.367, 20.788], [0.042, 0.443, 16.615], [0.186, 5.861, 20.987], [10.368, 4.108, 22.802], [1.605, 0.668, 19.012], [1.301, 0.61, 21.278], [9.216, 5.857, 22.374], [8.579, 1.681, 12.761], [1.544, 9.231, 16.905], [6.55, 7.61, 21.27], [6.835, 7.531, 18.964], [3.047, 5.928, 18.676], [1.538, 7.751, 19.167], [5.308, 3.874, 15.455], [2.709, 2.356, 20.797], [8.128, 9.265, 18.547], [5.431, 2.36, 20.983], [8.158, 5.871, 18.63], [3.206, 7.612, 14.924], [5.449, 7.552, 16.735], [6.648, 2.267, 17.274], [1.082, 5.436, 11.872], [3.26, 2.822, 14.954], [2.272, 6.364, 13.446], [1.785, 4.014, 15.522], [4.435, 10.438, 14.161], [4.152, 0.587, 19.013], [3.852, 4.772, 13.199], [8.46, 2.344, 18.581], [9.352, 7.583, 18.986], [6.719, 9.492, 17.074]]}, "structure_after_r2SCAN": {"cell_angstrom": [10.5, 10.5, 28.0], "elements": "O O O O O O O O Si O Si O O O Si O Si O O Si O Si O O Si Si Si O O O Si O O O Si O Si O O O Si O O O O O O O O Si Si Si Si O Si O O O O Si O O Si O Si O Si O O O Si Si Hf O O Hf Hf O O O O Hf O O O O O Hf O Hf O O O O Hf O O Hf O Hf O Hf O O O O O O Hf O O O O Hf Hf Hf O Hf O O Hf O O O Hf O Hf O O O Hf Hf O O Hf O Hf O O O Hf O Hf O Ce O O Ce Ce O O O O Ce O O", "tags": "001010101101101100101000000111100101010101101000101000101111001110101011212122221212212111121121211212122211222212112122112122122122112111121211111111111111", "positions_angstrom": [[5.346, 7.885, 5.515], [6.791, 5.822, 5.916], [7.961, 9.806, 10.282], [0.037, 2.566, 6.731], [7.428, 5.276, 10.009], [3.437, 4.273, 8.15], [6.713, 4.35, 12.743], [1.665, 0.792, 5.763], [5.892, 0.337, 13.189], [6.633, 1.643, 10.017], [1.586, 2.216, 6.525], [9.259, 1.451, 10.044], [1.504, 9.202, 10.885], [2.336, 8.826, 7.262], [7.874, 0.734, 9.532], [1.818, 3.546, 10.006], [7.77, 0.373, 6.364], [4.191, 5.452, 5.892], [8.51, 3.152, 14.78], [1.474, 7.513, 7.738], [6.803, 1.084, 14.32], [8.383, 5.905, 6.185], [7.542, 0.557, 7.959], [5.347, 9.317, 7.712], [9.937, 8.491, 5.975], [5.214, 8.133, 8.826], [2.143, 9.734, 5.9], [10.329, 3.222, 11.682], [5.496, 6.224, 11.468], [3.951, 8.525, 9.752], [0.644, 9.667, 12.186], [5.153, 6.782, 7.911], [8.458, 3.424, 8.051], [5.183, 3.744, 10.793], [2.932, 2.97, 8.965], [5.214, 1.425, 12.136], [5.375, 6.476, 6.314], [7.917, 7.415, 11.658], [8.534, 5.994, 7.81], [4.248, 9.424, 16.488], [9.028, 3.075, 6.553], [6.806, 9.65, 12.571], [9.984, 4.826, 9.664], [8.937, 9.77, 6.065], [2.977, 7.26, 11.768], [9.098, 7.178, 5.439], [3.725, 9.862, 5.459], [1.899, 6.135, 6.958], [9.585, 9.196, 12.26], [8.52, 4.809, 8.921], [6.863, 6.636, 10.708], [2.922, 4.879, 6.719], [5.168, 9.394, 6.083], [10.449, 7.977, 7.43], [8.07, 9.04, 11.706], [0.84, 8.941, 5.196], [6.504, 7.834, 9.693], [4.193, 2.035, 16.646], [0.572, 0.784, 12.015], [9.822, 1.721, 11.558], [6.382, 10.398, 5.65], [2.355, 1.893, 7.912], [2.553, 8.049, 10.434], [3.965, 1.948, 9.727], [8.379, 1.624, 14.234], [8.192, 1.866, 5.856], [5.267, 2.149, 10.658], [2.261, 3.598, 5.927], [1.757, 7.206, 9.295], [8.988, 4.465, 5.701], [5.318, 4.724, 12.049], [0.578, 4.308, 10.748], [4.112, 2.063, 21.946], [9.647, 8.814, 16.515], [2.823, 3.816, 22.316], [7.117, 4.648, 14.62], [1.446, 3.815, 20.846], [0.324, 9.066, 20.549], [8.104, 5.558, 20.355], [8.098, 9.06, 20.354], [4.159, 7.418, 18.206], [4.108, 9.063, 21.946], [6.458, 6.587, 14.613], [5.577, 5.564, 20.548], [5.263, 7.313, 22.367], [7.058, 5.161, 16.656], [2.85, 9.064, 20.363], [5.608, 3.706, 17.211], [2.098, 0.771, 15.294], [0.531, 4.11, 16.784], [9.375, 0.64, 15.027], [8.068, 7.312, 22.307], [6.992, 3.89, 18.764], [4.206, 3.717, 18.663], [1.446, 7.316, 20.848], [9.733, 5.719, 16.467], [2.818, 0.314, 22.317], [3.039, 9.122, 18.221], [1.732, 3.768, 18.459], [4.114, 5.563, 21.944], [1.764, 5.8, 16.757], [6.697, 3.815, 20.841], [9.545, 0.156, 18.123], [10.509, 7.316, 22.371], [5.264, 3.814, 22.368], [2.82, 7.316, 22.319], [9.603, 4.026, 18.324], [10.639, 2.147, 16.84], [9.357, 9.063, 21.938], [2.854, 5.567, 20.362], [0.326, 2.066, 20.55], [5.573, 9.066, 20.551], [1.418, 9.125, 13.504], [9.359, 2.065, 21.939], [5.722, 0.305, 17.149], [2.957, 9.419, 14.828], [5.26, 0.315, 22.37], [3.0, 2.0, 18.335], [8.067, 0.316, 22.303], [10.507, 0.314, 22.367], [0.359, 7.332, 17.142], [6.99, 0.174, 18.734], [8.07, 3.817, 22.316], [4.445, 5.354, 16.734], [6.69, 0.315, 20.838], [8.101, 2.072, 20.355], [0.256, 0.159, 16.378], [0.329, 5.566, 20.554], [10.511, 3.813, 22.369], [1.731, 0.364, 18.55], [1.444, 0.315, 20.846], [9.358, 5.562, 21.941], [8.617, 1.522, 12.619], [1.705, 8.95, 16.546], [6.693, 7.315, 20.837], [6.974, 7.261, 18.547], [3.148, 5.616, 18.232], [1.689, 7.425, 18.738], [5.502, 3.602, 15.077], [2.852, 2.061, 20.364], [8.263, 8.979, 18.137], [5.574, 2.066, 20.55], [8.288, 5.602, 18.221], [3.448, 7.444, 14.688], [5.573, 7.268, 16.323], [6.809, 2.002, 16.915], [1.08, 5.394, 11.841], [3.494, 2.549, 14.564], [2.407, 6.111, 13.37], [1.95, 3.726, 15.09], [4.523, 10.403, 13.962], [4.288, 0.337, 18.604], [3.976, 4.54, 12.983], [8.619, 2.079, 18.172], [9.494, 7.285, 18.586], [6.867, 9.207, 16.652]]}, "run_times": ["melt and quench of 2 cells with the learned potential PET-MAD, 64 runs (156 atoms): 2,606 to 5,207 s each on 4 vCPUs (AMD EPYC, Intel Xeon).", "r²SCAN relaxation, 128 runs (156 atoms): 310 to 4,120 s each on 16 vCPUs (AMD EPYC, Intel Xeon).", "HSE06 single point, 4 runs (156 atoms): 414 to 1,351 s each on 16 vCPUs (AMD EPYC)."]}